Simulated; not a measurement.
{"formula": "Ca2Ru3Ir2B4", "space_group": "Fmmm", "property": "Bader charges", "method": {"name": "r²SCAN, with Bader's analysis of the density", "program": "our DFT code", "known_error": "In our tests on over 100 crystals, our DFT code's and VASP's mean charges of an element differed by 0.01 e in the median, and by about 0.3 e at most, in perchlorates, where our DFT code's match a calculation with all the electrons."}, "notes": ["A Bader charge is not an oxidation state: in a salt it's usually smaller, and in an alloy it also counts how the atoms share the space.", "Our own script averages the atoms' charges, and gives any maximum of the density on a bond between two like atoms of a non-metal or metalloid to those atoms.", "Electrons between the atoms, as in an electride, count as an atom's unless the density has a maximum there.", "The values leave out spin–orbit coupling."], "values": {"mean_charges_e": {"Ca": 1.41, "Ru": -0.36, "Ir": -0.58, "B": -0.15}, "mean_basin_volumes_Å3": {"Ca": 12.7, "Ru": 17.7, "Ir": 18.6, "B": 9.0}}, "structure": {"cell": {"a": 5.542, "b": 9.741, "c": 11.256}, "sites": [["Ca", "8i", 0, 0, 0.3579], ["Ru", "4a", 0, 0, 0], ["Ru", "8f", 0.25, 0.25, 0.25], ["Ir", "8e", 0.25, 0.25, 0], ["B", "16m", 0, 0.1653, 0.132]], "relaxed_in": "r²SCAN", "starting_structure": "a calculated one, made by putting other elements into a structure from the Materials Project or the Crystallography Open Database and relaxing it with the learned potential PET-OMat"}, "ground_state": {"method": "r²SCAN", "program": "our DFT code", "energy_above_hull_meV_per_atom": 66, "magnetic_order": "none"}, "run_times": {"this_property": ["Our DFT code, r²SCAN single point with Bader charges (11 atoms, 675 k-points): 18 s on 16 vCPUs (Intel Xeon)."]}}